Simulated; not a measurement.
{"material": "amorphous SiO₂/largely crystalline HfO₂ with an oxide layer of 75% La and 25% Lu", "family": "dipole layers between amorphous silica and largely crystalline hafnia", "design": {"dopant": "Lu", "codopant": "La", "share": 75}, "added_cations_1e14_per_cm2": {"La": 5.44, "Lu": 1.81}, "method": "Learned potentials made this structure. NEP89 quenched the two films, and PET-MAD relaxed them, and then, with every mass set to 25 u, melted the middle of the stack at 5000 K, held it at 3200 K for 4.5 ps, cooled it to 1400 K in 9 ps and then to 100 K, and relaxed it. r²SCAN at 500 eV (PAW, Γ point, dipole correction) then relaxed it for up to 12 steps, towards 0.12 eV/Å. Atoms tagged 0 stayed where the potentials put them, and those tagged 2 moved as one body. The undoped stacks' and crystalline oxides' values were calculated beforehand in the DFT code, with the same PAW files. A threshold shift is the vacuum step of a blank, which is the same stack with a layer of HfO₂, less this stack's.", "check_against_measurements": "This method missed its check: for six elements, differences between mean shifts were 0.32 V off, where 0.25 was allowed and predicting no change gives 0.44. That supports a large change's direction, and not its size. The other quantities are unchecked. No measured shift was compared for Lu.", "limits": "There is no silicon channel, gate metal or fixed charge, and the layer was put at the interface by hand. The potentials have no explicit long-range electrostatics. PET-MAD's energies favour large dipoles more than r²SCAN's do, so it probably exaggerates differences between layers. The slab's free faces can set its gap. The melt's height is fixed by an assumed volume for each oxide, which the added thickness mostly repeats.", "note": "This is one small glass. Its step scatters from glass to glass by 0.6 to 1.2 V, depending on the layer, so only the mean of many is a prediction. A state's shares are as the DFT code divides it among the atoms, and another division would give other shares.", "zero_of_the_shifts": "The blank only adds HfO₂ to HfO₂, which should shift nothing, yet its vacuum step lies 0.26 ± 0.05 V from that of the stack with no layer, for an unknown cause. So the zero of these shifts is unsure by about that much, and those from the blank were mostly more negative than the measured ones.", "threshold_shift_of_all_cells_V": {"mean": -0.518, "standard_error": 0.065, "cells": 128, "mean_from_the_stack_with_no_layer": -0.254}, "r2SCAN": {"vacuum_step_hafnia_less_silica_eV": -0.974, "slab_gap_eV": 3.847, "highest_filled_state_shares": {"Si": 0.02, "O": 0.93, "Hf": 0.0, "La": 0.02, "Lu": 0.03}, "lowest_empty_state_shares": {"Si": 0.0, "O": 0.39, "Hf": 0.6, "La": 0.01, "Lu": 0.0}, "threshold_shift_V": -0.653, "largest_force_left_eV_per_angstrom": 0.112, "dopants": {"La": {"effective_coordination_number": 4.68, "oxygen_bond_angstrom": 2.368, "share_of_its_oxygens_on_Si": 0.52, "share_of_its_oxygens_on_Hf": 0.56}, "Lu": {"effective_coordination_number": 4.92, "oxygen_bond_angstrom": 2.177, "share_of_its_oxygens_on_Si": 0.6, "share_of_its_oxygens_on_Hf": 0.3}}, "Si_O_Si_bridges": 41, "oxygens_on_one_Si": 14, "O_O_bonds": 0}, "structure_from_the_learned_potentials": {"cell_angstrom": [10.5, 10.5, 29.0], "elements": "Si Si O O Si O O Si O Si Si Si O O O O Si Si O O O O Si O O O O O Si O Si O O O O O Si O Si O Si O O O O O O O O O Si O Si Si Si Si O Si O O O O O Si Si O O O O O O Si O O O O O O Hf O O O O O Hf O O Hf O Hf O O Hf O O O Hf Hf O Hf Hf O O Hf O O O O Hf Hf O Hf Hf Hf O O O O Hf O O O O O O O Hf O Hf Hf O O Hf O O O O Hf Hf Hf O Hf O O La La O O Lu O O La O O O O O O La O O La Lu La", "tags": "10011110111001011101001010100101101010011100011111101000111000010011101011221221211222222111112112122221121222212121111222111111212221212121112211111111111111111111", "positions_angstrom": [[0.237, 5.262, 12.888], [10.06, 7.42, 6.145], [2.42, 7.739, 7.283], [3.86, 7.83, 9.47], [8.578, 1.337, 11.545], [0.37, 3.439, 9.165], [6.559, 3.886, 10.327], [6.4, 3.985, 6.691], [7.286, 0.997, 10.679], [2.16, 0.13, 11.985], [0.443, 8.215, 12.534], [7.18, 6.887, 5.839], [9.618, 8.591, 7.197], [6.371, 1.859, 15.058], [2.889, 2.609, 8.208], [0.497, 9.363, 9.357], [9.916, 4.005, 10.332], [7.229, 5.036, 9.386], [6.654, 5.325, 5.749], [5.031, 7.76, 19.797], [2.307, 5.9, 5.488], [6.117, 7.909, 5.108], [5.13, 3.239, 10.779], [0.992, 3.598, 6.682], [4.075, 4.177, 9.9], [8.722, 7.001, 5.279], [1.203, 0.86, 13.055], [6.251, 1.048, 8.255], [8.091, 9.01, 7.562], [3.558, 4.928, 14.831], [3.432, 8.661, 8.134], [2.043, 0.704, 10.453], [3.639, 10.477, 12.597], [0.709, 1.144, 8.129], [8.778, 5.092, 9.873], [4.889, 4.062, 7.261], [6.022, 6.43, 15.872], [2.571, 5.163, 7.962], [4.986, 8.916, 5.733], [5.039, 7.448, 11.732], [1.509, 0.083, 9.057], [9.775, 8.128, 11.349], [0.806, 8.001, 5.241], [0.138, 6.085, 6.906], [6.625, 2.439, 6.11], [4.93, 1.671, 10.361], [8.129, 1.428, 13.126], [5.048, 4.573, 19.633], [9.186, 2.803, 11.197], [0.39, 4.804, 11.329], [5.348, 7.777, 10.177], [2.778, 10.134, 8.126], [9.621, 9.31, 10.217], [1.266, 2.675, 8.016], [3.678, 4.028, 8.328], [6.469, 0.862, 6.63], [6.35, 6.485, 9.619], [7.28, 0.661, 14.384], [0.02, 8.871, 13.948], [7.447, 4.266, 7.891], [7.717, 10.283, 6.574], [4.834, 8.659, 7.339], [3.55, 8.438, 5.046], [6.015, 0.56, 9.809], [1.484, 5.181, 6.736], [7.299, 7.582, 7.324], [4.906, 3.619, 12.326], [5.752, 9.432, 10.014], [1.072, 6.707, 12.886], [5.354, 0.035, 5.706], [8.193, 0.172, 15.633], [2.321, 7.546, 5.669], [8.115, 9.241, 18.079], [2.523, 4.365, 20.239], [3.612, 4.393, 23.902], [6.057, 7.887, 23.95], [8.163, 0.884, 20.12], [6.377, 6.135, 22.138], [7.494, 0.887, 22.418], [3.228, 8.679, 14.806], [3.656, 6.132, 21.942], [0.042, 6.139, 18.363], [8.04, 2.952, 18.131], [8.911, 9.635, 21.941], [7.494, 4.386, 22.424], [8.865, 7.887, 23.899], [3.611, 0.888, 23.893], [2.245, 7.884, 22.42], [6.052, 0.882, 23.943], [1.166, 7.992, 18.717], [5.126, 0.938, 19.869], [7.686, 4.345, 20.262], [9.013, 9.494, 19.881], [5.431, 9.589, 18.083], [8.858, 0.889, 23.894], [2.564, 0.912, 20.228], [1.504, 0.881, 18.262], [10.159, 6.135, 23.527], [2.512, 7.898, 20.314], [2.246, 4.386, 22.424], [4.91, 9.633, 23.522], [6.376, 2.637, 22.136], [1.131, 9.636, 22.14], [6.643, 4.365, 18.34], [7.164, 7.539, 16.218], [6.056, 4.382, 23.954], [10.214, 7.838, 20.156], [8.904, 2.64, 21.942], [4.908, 6.134, 23.53], [2.242, 0.887, 22.422], [3.655, 2.643, 21.943], [9.106, 6.131, 19.829], [7.497, 7.885, 22.424], [1.19, 4.393, 18.624], [1.126, 6.134, 22.133], [7.661, 7.915, 20.258], [2.671, 9.603, 18.26], [5.4, 2.76, 17.923], [9.072, 2.772, 19.852], [8.863, 4.393, 23.9], [3.658, 9.633, 21.937], [1.125, 2.636, 22.132], [0.18, 9.95, 18.897], [0.8, 0.858, 16.377], [2.527, 6.213, 18.323], [9.246, 5.45, 13.416], [0.905, 2.871, 15.199], [2.8, 2.552, 18.146], [10.158, 9.634, 23.529], [3.804, 6.169, 19.873], [0.807, 7.883, 23.95], [0.801, 0.887, 23.951], [4.907, 2.635, 23.529], [9.451, 2.96, 15.154], [0.806, 4.383, 23.95], [10.232, 4.444, 20.129], [3.614, 7.886, 23.892], [4.052, 9.712, 19.723], [10.156, 2.636, 23.527], [6.515, 7.912, 18.342], [1.682, 9.028, 11.902], [4.024, 2.59, 19.724], [6.381, 9.634, 22.13], [8.904, 6.137, 21.941], [6.872, 0.872, 17.681], [2.788, 6.803, 15.998], [1.185, 4.232, 13.694], [7.658, 6.124, 18.386], [1.825, 10.294, 14.8], [0.903, 8.148, 16.701], [6.512, 4.846, 16.078], [3.696, 5.5, 12.736], [6.532, 9.908, 13.765], [5.321, 6.789, 14.461], [0.253, 2.407, 18.823], [1.326, 4.15, 16.614], [5.074, 6.628, 17.238], [8.328, 9.27, 9.188], [9.235, 8.63, 15.894], [9.594, 0.163, 11.129], [2.706, 1.808, 15.058], [7.826, 3.831, 14.158], [4.802, 8.898, 13.374], [4.315, 3.03, 15.808]]}, "structure_after_r2SCAN": {"cell_angstrom": [10.5, 10.5, 29.0], "elements": "Si Si O O Si O O Si O Si Si Si O O O O Si Si O O O O Si O O O O O Si O Si O O O O O Si O Si O Si O O O O O O O O O Si O Si Si Si Si O Si O O O O O Si Si O O O O O O Si O O O O O O Hf O O O O O Hf O O Hf O Hf O O Hf O O O Hf Hf O Hf Hf O O Hf O O O O Hf Hf O Hf Hf Hf O O O O Hf O O O O O O O Hf O Hf Hf O O Hf O O O O Hf Hf Hf O Hf O O La La O O Lu O O La O O O O O O La O O La Lu La", "tags": "10011110111001011101001010100101101010011100011111101000111000010011101011221221211222222111112112122221121222212121111222111111212221212121112211111111111111111111", "positions_angstrom": [[0.359, 5.404, 12.759], [10.06, 7.42, 6.145], [2.42, 7.739, 7.283], [3.875, 7.837, 9.462], [8.658, 1.427, 11.423], [0.384, 3.487, 9.125], [6.595, 3.934, 10.317], [6.4, 3.985, 6.691], [7.338, 1.044, 10.619], [2.345, 0.174, 11.903], [0.595, 8.328, 12.431], [7.18, 6.887, 5.839], [9.618, 8.591, 7.197], [6.598, 1.956, 14.95], [2.889, 2.609, 8.208], [0.538, 9.353, 9.304], [9.941, 4.12, 10.253], [7.237, 5.079, 9.354], [6.654, 5.325, 5.749], [5.27, 8.127, 19.595], [2.307, 5.9, 5.488], [6.117, 7.909, 5.108], [5.18, 3.261, 10.765], [0.992, 3.598, 6.682], [4.1, 4.195, 9.895], [8.722, 7.001, 5.279], [1.432, 0.875, 13.016], [6.251, 1.048, 8.255], [8.091, 9.01, 7.562], [3.645, 5.009, 14.664], [3.432, 8.661, 8.134], [2.068, 0.782, 10.398], [3.894, 10.532, 12.273], [0.709, 1.144, 8.129], [8.79, 5.189, 9.8], [4.889, 4.062, 7.261], [6.118, 6.654, 15.746], [2.571, 5.163, 7.962], [4.986, 8.916, 5.733], [5.105, 7.452, 11.687], [1.526, 0.101, 9.051], [9.856, 8.221, 11.331], [0.806, 8.001, 5.241], [0.138, 6.085, 6.906], [6.625, 2.439, 6.11], [4.97, 1.716, 10.325], [8.272, 1.53, 13.001], [5.297, 4.906, 19.454], [9.214, 2.926, 11.115], [0.416, 4.979, 11.191], [5.375, 7.803, 10.139], [2.778, 10.134, 8.126], [9.672, 9.36, 10.168], [1.266, 2.675, 8.016], [3.678, 4.028, 8.328], [6.469, 0.862, 6.63], [6.354, 6.51, 9.558], [7.464, 0.743, 14.236], [0.169, 8.98, 13.833], [7.447, 4.266, 7.891], [7.717, 10.283, 6.574], [4.834, 8.659, 7.339], [3.55, 8.438, 5.046], [6.037, 0.58, 9.809], [1.484, 5.181, 6.736], [7.299, 7.582, 7.324], [4.977, 3.636, 12.313], [5.79, 9.449, 9.985], [1.236, 6.821, 12.778], [5.354, 0.035, 5.706], [8.43, 0.253, 15.429], [2.321, 7.546, 5.669], [8.378, 9.518, 17.854], [2.77, 4.754, 19.988], [3.87, 4.768, 23.643], [6.316, 8.262, 23.691], [8.42, 1.252, 19.84], [6.635, 6.51, 21.879], [7.752, 1.262, 22.159], [3.335, 8.914, 14.676], [3.915, 6.507, 21.683], [0.24, 6.566, 18.071], [8.288, 3.331, 17.879], [9.169, 10.01, 21.682], [7.753, 4.761, 22.165], [9.123, 8.263, 23.64], [3.869, 1.263, 23.634], [2.504, 8.259, 22.161], [6.311, 1.258, 23.684], [1.406, 8.398, 18.488], [5.375, 1.292, 19.638], [7.928, 4.726, 20.01], [9.271, 9.858, 19.636], [5.688, 9.932, 17.853], [9.117, 1.264, 23.635], [2.827, 1.291, 19.994], [1.751, 1.285, 18.096], [10.417, 6.51, 23.268], [2.767, 8.275, 20.046], [2.504, 4.762, 22.165], [5.169, 10.008, 23.262], [6.634, 3.012, 21.877], [1.389, 10.011, 21.881], [6.853, 4.718, 18.107], [7.178, 7.853, 16.008], [6.314, 4.757, 23.694], [10.463, 8.206, 19.922], [9.163, 3.016, 21.683], [5.166, 6.509, 23.27], [2.501, 1.262, 22.163], [3.914, 3.018, 21.684], [9.332, 6.52, 19.562], [7.756, 8.26, 22.164], [1.4, 4.791, 18.403], [1.385, 6.51, 21.874], [7.904, 8.265, 20.019], [2.923, 10.008, 17.998], [5.649, 3.092, 17.708], [9.303, 3.154, 19.601], [9.121, 4.768, 23.64], [3.917, 10.008, 21.678], [1.384, 3.011, 21.873], [0.466, 10.34, 18.762], [0.879, 1.265, 16.3], [2.718, 6.579, 18.077], [9.407, 5.65, 13.356], [1.076, 3.076, 15.102], [3.045, 2.946, 17.9], [10.416, 10.01, 23.27], [4.058, 6.516, 19.592], [1.066, 8.258, 23.69], [1.06, 1.262, 23.692], [5.166, 3.011, 23.269], [9.635, 3.102, 14.912], [1.064, 4.758, 23.691], [10.461, 4.854, 19.866], [3.873, 8.261, 23.633], [4.299, 10.075, 19.475], [10.415, 3.011, 23.267], [6.732, 8.242, 18.154], [1.842, 9.084, 11.766], [4.289, 2.959, 19.479], [6.64, 10.009, 21.871], [9.163, 6.512, 21.682], [7.18, 1.197, 17.454], [2.895, 6.97, 15.742], [1.339, 4.346, 13.473], [7.904, 6.476, 18.11], [1.845, 10.406, 14.869], [1.113, 8.61, 16.463], [6.722, 5.113, 15.839], [3.687, 5.51, 12.557], [6.664, 10.031, 13.612], [5.266, 6.985, 14.424], [0.525, 2.792, 18.692], [1.386, 4.507, 16.406], [5.282, 6.739, 17.194], [8.349, 9.278, 9.179], [9.354, 8.666, 15.724], [9.684, 0.272, 10.989], [2.851, 1.944, 14.98], [7.988, 3.962, 13.972], [4.924, 8.999, 13.266], [4.534, 3.132, 15.574]]}, "run_times": ["melt and quench of 2 cells with the learned potential PET-MAD, 64 runs (164 atoms): 2,238 to 6,788 s each on 4 vCPUs (AMD EPYC, Intel Xeon).", "r²SCAN relaxation, 128 runs (164 atoms): 142 to 1,430 s each on 16 vCPUs (AMD EPYC, Intel Xeon).", "HSE06 single point, 4 runs (164 atoms): 454 to 847 s each on 16 vCPUs (AMD EPYC, Intel Xeon)."]}